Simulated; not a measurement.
{"formula": "Ni(CH3O2N2)2·2H2O", "space_group": "C2/c", "property": "band gap", "method": {"name": "HSE06, without phonons or spin–orbit coupling", "program": "dft", "known_error": "In our tests on 44 magnetic insulators of 3d metals, HSE06 missed the measured gap, mostly an edge of absorption, by 0.7 eV on average, and was usually too wide."}, "notes": ["Excitations within a partly filled d shell can absorb light far below this gap.", "Coordinates of k are in the reciprocal axes of the conventional cell.", "The remaining notes are on the crystal's structure and ground state.", "r²SCAN+U+rVV10 can choose the wrong magnetic order, or give one to a crystal that really has none."], "caution": "The crystal's structure or ground state is in some doubt; see the notes after the results.", "values": {"band_gap_eV": 5.85, "gap_type": "indirect, but nearly direct", "valence_top_at": "zone-boundary point k = (0.5, 0.5, 0)", "conduction_bottom_at": "zone-boundary point k = (1, 0, −0.5)", "least_direct_gap_eV": 5.87, "least_direct_gap_at": "zone-boundary point k = (1, 0, −0.5)", "sizes_of_the_largest_moments_within_atomic_spheres_μB": {"Ni": 1.71}}, "structure": {"cell": {"a": 11.631, "b": 6.724, "c": 10.286, "beta": 110.17}, "sites": [["Ni", "4a", 0, 0, 0], ["C", "8f", 0.2486, 0.0248, 0.0347], ["O", "8f", 0.053, 0.2651, 0.6112], ["O", "8f", 0.146, 0.4895, 0.975], ["O", "8f", 0.1494, 0.026, 0.4407], ["N", "8f", 0.1286, 0.1493, 0.1647], ["N", "8f", 0.2438, 0.0966, 0.157], ["H", "8f", 0.023, 0.3417, 0.9024], ["H", "8f", 0.0962, 0.3451, 0.5608], ["H", "8f", 0.1199, 0.3002, 0.1564], ["H", "8f", 0.1292, 0.1069, 0.2609], ["H", "8f", 0.1806, 0.3339, 0.7769]], "relaxed_in": "r²SCAN+U+rVV10 (U = 2.4 eV on Ni)", "starting_structure": "a calculated one from the Materials Project"}, "ground_state": {"method": "r²SCAN+U+rVV10", "program": "dft", "energy_above_hull_meV_per_atom": 93, "band_gap_eV": 4.52, "magnetic_order": "antiferromagnetic", "kind_of_order_is_decided_in_this_method": false}, "notes_on_the_results": {"notes": ["The remaining notes are on the crystal's structure and ground state.", "The magnetic order is undecided, since the lowest states are too close to rank with confidence.", "The gap depends on the order: in r²SCAN+U+rVV10 and on the same k-points, another state, with a net moment of 2.0 μB per formula unit, has a gap that is 0.14 eV narrower."]}, "run_times": {"this_property": ["HSE06 single point with band energies (46 atoms, 18 k-points, bands at 5 k-points, spin-polarised): 84 s on 16 vCPUs (Intel Xeon)."]}}